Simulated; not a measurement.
{"formula": "Ti3Pd4Sn2", "space_group": "P-3m1", "property": "a calculation that gave no result", "of": {"calculation": "magnetocrystalline anisotropy", "settings": {"functional": "r2SCAN", "self-consistent": false}}, "method": {"name": "magnetocrystalline anisotropy, for the crystal as relaxed in r²SCAN", "program": "dft"}, "notes": ["The remaining notes are on the crystal's structure and ground state.", "r²SCAN can give a metal moments that are too large, or that the real one lacks, and can choose the wrong order."], "caution": "The crystal's structure or ground state is in some doubt; see the notes after the results.", "structure": {"cell": {"a": 4.513, "c": 8.472}, "sites": [["Ti", "1a", 0, 0, 0], ["Ti", "2d", "1/3", "2/3", 0.4329], ["Pd", "2c", 0, 0, 0.3355], ["Pd", "2d", "1/3", "2/3", 0.0923], ["Sn", "2d", "1/3", "2/3", 0.7723]], "relaxed_in": "r²SCAN", "starting_structure": "a calculated one from the Alexandria database"}, "ground_state": {"method": "r²SCAN", "program": "dft", "energy_above_hull_meV_per_atom": 51, "magnetic_order": "ferromagnetic", "kind_of_order_is_decided_in_this_method": false}, "notes_on_the_results": {"notes": ["The anisotropy is not settled, since the spins' response to spin–orbit coupling could not be solved.", "The remaining notes are on the crystal's structure and ground state.", "The magnetic order is undecided, since the lowest states are too close to rank with confidence."]}, "run_times": {"this_calculation": ["r²SCAN single point with force-theorem magnetic anisotropy, stopped by an error (9 atoms, 320 k-points, spin-polarised): 25 s on 16 vCPUs (AMD EPYC)."]}}